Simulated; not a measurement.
{"formula": "Cu3NbTe4", "space_group": "P-43m", "property": "orbital make-up of the electronic states", "method": {"name": "r²SCAN+rVV10, with Löwdin's projections of the states", "program": "our DFT code", "known_error": "In our tests on 61 crystals, our DFT code and VASP agreed within 0.05 eV on a centre and 1 point on a share nine times in ten, but another choice of orbitals often changes a share by 10 to 60% of itself, and typically moves a centre by 0.1 eV, or by 0.3 for an early metal's d and 0.7 for a metal's p."}, "notes": ["Our DFT code projects the states on free atoms' orbitals, made orthogonal by Löwdin's method, and our own script averages over energy, so counts and shares are approximate.", "A shell's centre is the mean energy of the middle 80% of its filled states, over all its element's atoms, and its marks are the means around their 10% and 90% points. Its count includes its share of the bonds, so a formally empty shell has one too.", "Energies are from the valence-band top, and states are counted down to −12 eV, or −17 for Nb 4d, Te 5s and Te 5p. A shell may have gaps between its marks, so its centre is a mean and needn't be a level. Weight in a distant band can pull a mark far out, and the centre too.", "The shares of the highest filled and the lowest empty state are means over any states that are degenerate with them. Those within 0.3 eV can differ, since a flatter band nearby can outweigh that state.", "The rest of the states lies in shells that aren't named, such as most elements' outer s, or in no orbital, as between the atoms. Most metals' empty p shells aren't projected on, so their neighbours' counts and shares take in part of that weight.", "These states are calculated without spin–orbit coupling, which would split Te 5p.", "The remaining notes are on the crystal's structure and ground state.", "r²SCAN+rVV10 puts Cu's and Ag's filled d levels too high, so such a compound's gap is typically 0.6 to 1.1 eV too narrow, and can close."], "structure": {"cell": {"a": 5.905}, "sites": [["Cu", "3c", 0, 0.5, 0.5], ["Nb", "1b", 0.5, 0.5, 0.5], ["Te", "4e", 0.2407, 0.2407, 0.2407]], "relaxed_in": "r²SCAN+rVV10", "starting_structure": "a calculated one from the Materials Project"}, "values": {"filled_shells": {"Cu 3d": {"electrons_per_atom": 9.8, "centre_eV": -2.58, "lower_mark_eV": -3.7, "upper_mark_eV": -1.4}, "Nb 4d": {"electrons_per_atom": 4.4, "centre_eV": -2.58, "lower_mark_eV": null, "upper_mark_eV": -0.8}, "Te 5s": {"electrons_per_atom": 1.8, "centre_eV": -11.34, "lower_mark_eV": -11.9, "upper_mark_eV": -7.1}, "Te 5p": {"electrons_per_atom": 4.4, "centre_eV": -2.94, "lower_mark_eV": -4.9, "upper_mark_eV": -0.7}}, "shares_within_0.3_eV_of_the_valence_band_top_percent": {"Te 5p": 69, "Cu 3d": 26, "Nb 4d": 1, "the rest": 4}, "shares_within_0.3_eV_of_the_conduction_band_bottom_percent": {"Nb 4d": 52, "Te 5p": 29, "Cu 3d": 8, "Te 5s": 2, "the rest": 9}, "shares_of_the_highest_filled_state_percent": {"Te 5p": 71, "Cu 3d": 25, "the rest": 4}, "shares_of_the_lowest_empty_state_percent": {"Nb 4d": 52, "Te 5p": 29, "Cu 3d": 10, "Te 5s": 2, "the rest": 8}}, "ground_state": {"method": "r²SCAN+rVV10", "program": "our DFT code", "energy_above_hull_meV_per_atom": 0, "magnetic_order": "none"}, "notes_on_the_results": {"notes": ["Part of Nb 4d lies far down, among the s bands, which pull its lower mark down to −6.6 eV, so that isn't given as a value."]}, "run_times": {"this_property": ["Our DFT code, r²SCAN+rVV10 single point with density of states (8 atoms, 5×5×5 k-mesh, 10×10×10 k-mesh for the density of states): 8 s on 16 vCPUs (AMD EPYC)."]}}